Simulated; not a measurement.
{"formula": "Co2CuGe", "space_group": "I4/mmm", "property": "altermagnetism and spin splitting", "method": {"name": "r²SCAN", "program": "dft", "known_error": "Its classing of a given order agreed with a second analysis for all 137 antiferromagnets in our tests, so it is as sure as the calculated order and structure."}, "notes": ["In the calculated order, spins are opposed in all of the Co–Co pairs at 2.77 Å and in none at 2.96 Å. The real crystal's pattern can be another.", "The remaining notes are on the crystal's structure and ground state.", "r²SCAN puts the magnetic metals Cr, Fe and Co too low in energy beside many of their compounds, so one that has been made can seem unstable, most of all where that element is among its competing phases.", "r²SCAN can give a metal moments that are too large, or that the real one lacks, and can choose the wrong order."], "structure": {"cell": {"a": 3.92, "c": 5.914}, "sites": [["Co", "4d", 0, 0.5, 0.25], ["Cu", "2a", 0, 0, 0], ["Ge", "2b", 0, 0, 0.5]], "relaxed_in": "r²SCAN", "starting_structure": "a calculated one from the Alexandria database"}, "values": {"is_altermagnet": false, "largest_spin_moment_within_a_sphere_μB": 1.17}, "ground_state": {"method": "r²SCAN", "program": "dft", "energy_above_hull_meV_per_atom": 113, "magnetic_order": "antiferromagnetic"}, "notes_on_the_results": {"notes": ["It isn't an altermagnet, since a translation takes one spin's atoms to the other's, which makes the two spins' bands the same at every k-point. None of the orders that were searched is one.", "The remaining notes are on the crystal's structure and ground state.", "The crystal's relaxation began in space group Fm-3m with 4 atoms in the primitive cell, and didn't keep that symmetry."]}}